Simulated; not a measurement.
{"material": "amorphous SiO₂/largely crystalline HfO₂ with an oxide layer of 75% P and 25% Ti", "family": "dipole layers between amorphous silica and largely crystalline hafnia", "design": {"dopant": "P", "codopant": "Ti", "share": 25}, "added_cations_1e14_per_cm2": {"P": 5.44, "Ti": 1.81}, "method": "Learned potentials made this structure. NEP89 quenched the two films, and PET-MAD relaxed them, and then, with every mass set to 25 u, melted the middle of the stack at 5000 K, held it at 3200 K for 4.5 ps, cooled it to 1400 K in 9 ps and then to 100 K, and relaxed it. r²SCAN at 500 eV (PAW, Γ point, dipole correction) then relaxed it for up to 12 steps, towards 0.12 eV/Å. Atoms tagged 0 stayed where the potentials put them, and those tagged 2 moved as one body. The undoped stacks' and crystalline oxides' values were calculated beforehand in the DFT code, with the same PAW files. A threshold shift is the vacuum step of a blank, which is the same stack with a layer of HfO₂, less this stack's. Each film's order is measured by the strongest Bragg peak of its outermost 12 cations, which is 1 in a perfect crystal. With only that many atoms, even a glass has a sizeable peak by chance. They are mostly atoms that are held during the melt, so either film can be less ordered nearer the layer. A cell counts only if a chain of bonds to oxygen joins the silica to the hafnia. By our own rule, a bond is within 1.25 times the sum of two covalent radii, or 3.1 Å for Ag, Cd, Hg, Tl, Pb, Bi and Po. This test wasn't applied to the blank's cells, or to those of the check against measurements. In trials with P alone, no chain of bonds joined the silica to the hafnia in 3 of 16 cells. The shift of such a cell is that of two separate faces with the oxide between them, and not of a bonded gate stack.", "check_against_measurements": "This method missed its check: for six elements, differences between mean shifts were 0.32 V off, where 0.25 was allowed and predicting no change gives 0.44. That supports a large change's direction, and not its size. The other quantities are unchecked. No measured shift was compared for P. Measured with Ti alone, in other stacks: about +0.25 V for 1 nm of its oxide (Maeng et al., Applied Physics Letters 96, 082905, 2010).", "limits": "There is no silicon channel, gate metal or fixed charge, and the layer was put at the interface by hand. The potentials have no explicit long-range electrostatics. PET-MAD's energies favour large dipoles more than r²SCAN's do, so it probably exaggerates differences between layers. The slab's free faces can set its gap. The melt's height is fixed by an assumed volume for each oxide, which the added thickness mostly repeats.", "zero_of_the_shifts": "The blank only adds HfO₂ to HfO₂, which should shift nothing, yet its vacuum step lies 0.26 ± 0.05 V from that of the stack with no layer, for an unknown cause. So the zero of these shifts is unsure by about that much, and those from the blank were mostly more negative than the measured ones.", "threshold_shift_of_all_cells_V": {"mean": -0.419, "standard_error": 0.09, "cells": 112, "mean_from_the_stack_with_no_layer": -0.178}, "r2SCAN": {"vacuum_step_hafnia_less_silica_eV": -1.541, "slab_gap_eV": 3.137, "highest_filled_state_shares": {"O": 0.94, "Si": 0.0, "Hf": 0.01, "P": 0.05, "Ti": 0.0}, "lowest_empty_state_shares": {"O": 0.2, "Si": 0.0, "Hf": 0.05, "P": 0.01, "Ti": 0.74}, "threshold_shift_V": 0.158, "largest_force_left_eV_per_angstrom": 0.56, "dopants": {"P": {"effective_coordination_number": 3.9, "oxygen_bond_angstrom": 1.538, "share_of_its_oxygens_on_Si": 0.05, "share_of_its_oxygens_on_Hf": 0.64}, "Ti": {"effective_coordination_number": 4.34, "oxygen_bond_angstrom": 1.87, "share_of_its_oxygens_on_Si": 0.3, "share_of_its_oxygens_on_Hf": 0.4}}, "strongest_Bragg_peak_of_the_outermost": {"Hf": 1.0, "Si": 0.65}, "fewest_bonds_to_cut_to_part_the_films": 4, "Si_O_Si_bridges": 46, "oxygens_on_one_Si": 4, "O_O_bonds": 0}, "structure_from_the_learned_potentials": {"cell_angstrom": [10.5, 10.5, 30.0], "elements": "O O O O O O O O Si O Si O O O Si O Si O O Si O Si O O Si Si Si O O O Si O O O Si O Si O O O Si O O O O O O O O Si Si Si Si O Si O O O O Si O O Si O Si O Si O O O Si Si Hf O O Hf Hf O O O O Hf O O O O O Hf O Hf O O O O Hf O O Hf O Hf O Hf O O O O O O Hf O O O O Hf Hf Hf O Hf O O Hf O O O Hf O Hf O O O Hf Hf O O Hf O Hf O O O Hf O Hf O O O O O O O O O O O P P O O P O O P O P P O O O Ti O Ti", "tags": "001010101101101100101000000111100101010101101000101000101111001110101011212122221212212111121121211212122211222212112122112122122122112111121211111111111111111111111111111", "positions_angstrom": [[5.346, 7.885, 5.496], [6.791, 5.822, 5.896], [7.679, 8.616, 12.054], [0.037, 2.566, 6.712], [6.003, 6.486, 11.778], [3.437, 4.273, 8.13], [8.29, 5.835, 12.651], [1.665, 0.792, 5.743], [3.581, 9.001, 11.11], [8.132, 1.754, 12.316], [1.586, 2.216, 6.506], [7.506, 5.157, 10.09], [10.131, 7.892, 11.129], [2.336, 8.826, 7.242], [7.129, 0.797, 9.446], [1.737, 3.374, 9.996], [7.77, 0.373, 6.344], [4.191, 5.452, 5.872], [6.56, 3.926, 12.188], [1.474, 7.513, 7.718], [7.037, 2.321, 10.067], [8.383, 5.905, 6.166], [7.542, 0.557, 7.94], [5.347, 9.317, 7.692], [9.937, 8.491, 5.956], [5.214, 8.133, 8.807], [2.143, 9.734, 5.881], [10.294, 3.875, 11.97], [4.953, 8.803, 11.973], [3.867, 8.337, 9.656], [9.167, 0.92, 11.368], [5.153, 6.782, 7.891], [8.458, 3.424, 8.031], [4.11, 2.365, 9.832], [2.932, 2.97, 8.945], [3.356, 0.115, 11.044], [5.375, 6.476, 6.294], [6.873, 7.335, 14.711], [8.534, 5.994, 7.791], [2.222, 8.317, 11.615], [9.028, 3.075, 6.533], [3.46, 0.283, 15.828], [9.996, 4.567, 9.556], [8.937, 9.77, 6.045], [1.249, 5.968, 11.926], [9.098, 7.178, 5.419], [3.725, 9.862, 5.44], [1.899, 6.135, 6.939], [8.296, 0.073, 10.285], [8.52, 4.809, 8.901], [6.301, 8.049, 11.455], [2.922, 4.879, 6.7], [5.168, 9.394, 6.063], [10.449, 7.977, 7.41], [9.297, 8.727, 12.254], [0.84, 8.941, 5.176], [6.455, 8.115, 9.826], [10.14, 1.878, 10.485], [9.855, 10.257, 12.252], [0.188, 3.413, 10.466], [6.382, 10.398, 5.63], [2.355, 1.893, 7.892], [1.133, 7.295, 10.95], [5.644, 0.238, 9.799], [6.792, 2.42, 11.706], [8.192, 1.866, 5.836], [4.589, 1.097, 10.7], [2.261, 3.598, 5.908], [1.455, 7.158, 9.343], [8.988, 4.465, 5.681], [0.551, 4.892, 12.95], [7.114, 5.334, 11.658], [4.124, 2.343, 24.398], [9.718, 1.268, 20.337], [2.835, 4.096, 24.768], [5.99, 0.404, 19.482], [1.458, 4.095, 23.298], [0.336, 9.345, 23.002], [8.116, 5.838, 22.808], [8.11, 9.34, 22.807], [2.11, 4.5, 17.902], [4.121, 9.343, 24.399], [7.631, 10.041, 18.562], [5.589, 5.844, 23.001], [5.275, 7.593, 24.819], [6.959, 4.074, 21.248], [2.862, 9.343, 22.816], [5.622, 3.797, 18.654], [4.334, 5.674, 18.913], [3.616, 5.71, 16.942], [4.19, 7.431, 20.71], [8.08, 7.592, 24.76], [6.962, 0.708, 21.195], [6.961, 5.454, 18.857], [1.458, 7.596, 23.3], [8.991, 4.083, 19.685], [2.83, 0.593, 24.77], [3.208, 9.309, 20.715], [1.806, 7.73, 21.259], [4.126, 5.843, 24.396], [1.62, 2.134, 18.625], [6.71, 4.095, 23.293], [1.697, 0.483, 21.056], [0.021, 7.596, 24.823], [5.277, 4.094, 24.821], [2.832, 7.596, 24.772], [10.344, 3.523, 17.421], [1.925, 4.117, 21.108], [9.369, 9.343, 24.391], [2.866, 5.847, 22.815], [0.339, 2.345, 23.002], [5.585, 9.345, 23.003], [4.351, 3.238, 20.027], [9.371, 2.344, 24.392], [0.41, 0.139, 19.327], [3.685, 9.597, 17.387], [5.272, 0.594, 24.823], [2.83, 2.29, 20.705], [8.079, 0.596, 24.756], [0.019, 0.594, 24.82], [5.693, 7.224, 19.275], [1.411, 6.611, 19.116], [8.082, 4.096, 24.769], [6.897, 7.295, 20.841], [6.702, 0.595, 23.291], [8.113, 2.352, 22.808], [8.099, 5.669, 20.735], [0.342, 5.846, 23.007], [0.024, 4.093, 24.822], [4.218, 0.593, 20.65], [1.456, 0.595, 23.298], [9.371, 5.842, 24.394], [9.873, 0.346, 17.648], [5.47, 5.712, 16.096], [6.705, 7.595, 23.29], [4.92, 9.121, 19.071], [2.692, 6.034, 20.638], [4.422, 3.465, 17.11], [2.338, 9.774, 18.829], [2.864, 2.341, 22.816], [8.773, 4.715, 17.768], [5.586, 2.345, 23.003], [8.152, 2.342, 20.725], [3.46, 7.663, 16.933], [7.741, 0.947, 16.584], [6.383, 7.622, 17.293], [9.618, 6.523, 18.211], [5.409, 1.613, 12.004], [1.744, 2.795, 16.091], [8.585, 2.81, 15.015], [9.882, 6.639, 20.647], [4.918, 0.852, 17.73], [6.113, 2.056, 15.287], [10.39, 8.678, 19.327], [2.437, 3.604, 14.858], [7.521, 2.34, 15.895], [3.642, 2.768, 14.577], [10.298, 5.514, 14.227], [6.648, 6.722, 16.079], [1.577, 3.719, 13.609], [7.286, 3.398, 17.067], [1.327, 3.259, 17.582], [2.675, 5.039, 15.299], [8.495, 10.214, 17.269], [10.481, 7.152, 19.329], [8.598, 9.052, 16.392], [9.554, 8.07, 13.717], [8.021, 5.915, 16.172], [8.74, 6.572, 14.229], [6.791, 2.248, 19.205], [4.479, 1.801, 16.106]]}, "structure_after_r2SCAN": {"cell_angstrom": [10.5, 10.5, 30.0], "elements": "O O O O O O O O Si O Si O O O Si O Si O O Si O Si O O Si Si Si O O O Si O O O Si O Si O O O Si O O O O O O O O Si Si Si Si O Si O O O O Si O O Si O Si O Si O O O Si Si Hf O O Hf Hf O O O O Hf O O O O O Hf O Hf O O O O Hf O O Hf O Hf O Hf O O O O O O Hf O O O O Hf Hf Hf O Hf O O Hf O O O Hf O Hf O O O Hf Hf O O Hf O Hf O O O Hf O Hf O O O O O O O O O O O P P O O P O O P O P P O O O Ti O Ti", "tags": "001010101101101100101000000111100101010101101000101000101111001110101011212122221212212111121121211212122211222212112122112122122122112111121211111111111111111111111111111", "positions_angstrom": [[5.346, 7.885, 5.496], [6.791, 5.822, 5.896], [7.772, 8.64, 12.021], [0.037, 2.566, 6.712], [6.173, 6.5, 11.885], [3.437, 4.273, 8.13], [8.582, 5.766, 12.504], [1.665, 0.792, 5.743], [3.652, 9.05, 11.137], [8.168, 1.713, 12.37], [1.586, 2.216, 6.506], [7.457, 5.177, 10.044], [10.218, 7.9, 11.065], [2.336, 8.826, 7.242], [7.186, 0.819, 9.457], [1.748, 3.404, 9.952], [7.77, 0.373, 6.344], [4.191, 5.452, 5.872], [6.717, 3.951, 12.233], [1.474, 7.513, 7.718], [7.115, 2.337, 10.102], [8.383, 5.905, 6.166], [7.542, 0.557, 7.94], [5.347, 9.317, 7.692], [9.937, 8.491, 5.956], [5.214, 8.133, 8.807], [2.143, 9.734, 5.881], [10.786, 3.807, 12.134], [5.026, 8.791, 11.986], [3.895, 8.383, 9.678], [9.214, 0.918, 11.398], [5.153, 6.782, 7.891], [8.458, 3.424, 8.031], [4.133, 2.379, 9.817], [2.932, 2.97, 8.945], [3.436, 0.158, 11.093], [5.375, 6.476, 6.294], [7.262, 7.239, 14.635], [8.534, 5.994, 7.791], [2.261, 8.418, 11.616], [9.028, 3.075, 6.533], [4.28, 0.648, 15.782], [9.914, 4.548, 9.737], [8.937, 9.77, 6.045], [1.526, 6.0, 11.741], [9.098, 7.178, 5.419], [3.725, 9.862, 5.44], [1.899, 6.135, 6.939], [8.373, 0.098, 10.271], [8.52, 4.809, 8.901], [6.382, 8.049, 11.462], [2.922, 4.879, 6.7], [5.168, 9.394, 6.063], [10.449, 7.977, 7.41], [9.388, 8.72, 12.202], [0.84, 8.941, 5.176], [6.461, 8.091, 9.83], [10.17, 1.926, 10.575], [9.93, 10.25, 12.244], [0.263, 3.434, 10.562], [6.382, 10.398, 5.63], [2.355, 1.893, 7.892], [1.243, 7.365, 10.9], [5.705, 0.267, 9.828], [6.864, 2.441, 11.737], [8.192, 1.866, 5.836], [4.647, 1.144, 10.706], [2.261, 3.598, 5.908], [1.531, 7.194, 9.314], [8.988, 4.465, 5.681], [1.098, 4.955, 12.899], [7.261, 5.343, 11.651], [5.331, 2.705, 24.215], [10.794, 1.621, 20.013], [4.042, 4.458, 24.585], [7.07, 0.821, 19.258], [2.666, 4.457, 23.116], [1.544, 9.707, 22.819], [9.324, 6.2, 22.625], [9.318, 9.702, 22.624], [2.842, 4.722, 17.788], [5.328, 9.705, 24.216], [8.7, 10.65, 18.21], [6.797, 6.206, 22.818], [6.482, 7.955, 24.637], [8.175, 4.46, 21.094], [4.07, 9.705, 22.633], [6.568, 4.253, 18.367], [5.274, 6.065, 18.858], [4.207, 6.164, 17.034], [5.334, 7.79, 20.668], [9.288, 7.954, 24.577], [8.115, 1.049, 20.969], [8.036, 5.877, 18.747], [2.665, 7.958, 23.117], [10.065, 4.451, 19.43], [4.037, 0.955, 24.587], [4.342, 9.697, 20.529], [2.916, 8.084, 21.038], [5.334, 6.205, 24.213], [2.559, 2.327, 18.346], [7.917, 4.457, 23.11], [2.806, 0.825, 20.859], [1.228, 7.958, 24.641], [6.484, 4.456, 24.638], [4.04, 7.958, 24.589], [11.17, 3.631, 17.158], [3.027, 4.486, 20.96], [10.576, 9.705, 24.208], [4.074, 6.209, 22.632], [1.546, 2.707, 22.819], [6.792, 9.707, 22.82], [5.384, 3.662, 19.83], [10.578, 2.706, 24.209], [1.505, 0.46, 19.044], [4.79, 9.895, 17.191], [6.48, 0.956, 24.64], [3.931, 2.648, 20.537], [9.287, 0.958, 24.573], [1.227, 0.956, 24.637], [6.759, 7.581, 19.233], [2.726, 7.01, 18.747], [9.29, 4.458, 24.586], [8.082, 7.684, 20.708], [7.91, 0.957, 23.108], [9.32, 2.714, 22.625], [9.27, 6.048, 20.556], [1.549, 6.208, 22.824], [1.231, 4.455, 24.639], [5.322, 1.015, 20.453], [2.663, 0.957, 23.115], [10.578, 6.204, 24.211], [11.005, 0.56, 17.335], [6.263, 5.838, 16.498], [7.912, 7.957, 23.107], [6.005, 9.479, 19.006], [3.825, 6.389, 20.512], [5.222, 3.563, 17.07], [3.47, 10.106, 18.654], [4.072, 2.703, 22.634], [9.79, 5.046, 17.555], [6.794, 2.707, 22.82], [9.233, 2.696, 20.502], [4.34, 8.029, 16.646], [9.158, 1.616, 16.19], [7.153, 8.02, 17.155], [10.946, 6.722, 17.777], [5.453, 1.682, 12.01], [2.632, 3.1, 15.871], [9.193, 3.674, 14.663], [11.14, 6.843, 20.226], [6.08, 1.06, 17.431], [7.044, 2.348, 15.149], [11.535, 8.927, 18.946], [3.353, 3.98, 14.715], [8.414, 2.87, 15.631], [4.56, 3.164, 14.4], [10.879, 5.663, 14.148], [7.323, 6.918, 16.102], [2.415, 4.12, 13.512], [8.178, 3.795, 16.906], [2.165, 3.45, 17.356], [3.603, 5.376, 15.268], [9.545, 10.713, 16.904], [11.717, 7.422, 18.924], [9.389, 9.586, 15.995], [9.734, 8.017, 13.62], [8.776, 6.283, 16.148], [9.167, 6.41, 14.088], [7.739, 2.719, 19.074], [5.378, 2.113, 15.956]]}, "notes_on_the_results": {"note": "This is one small cell. Its step scatters from cell to cell by 0.6 to 1.2 V, depending on the layer, so only the mean of many is a prediction. A state's shares are as the DFT code divides it among the atoms, and another division would give other shares. In 32 of the 112 cells in the mean, cutting 3 bonds or fewer would part the two films. The other 80 have a mean shift of −0.44 ± 0.11 V."}, "run_times": ["melt and quench of 2 cells with the learned potential PET-MAD, 64 runs (171 atoms): 2,286 to 6,537 s each on 4 vCPUs (AMD EPYC, Intel Xeon).", "r²SCAN relaxation, 127 runs (171 atoms): 95 to 1,172 s each on 16 vCPUs (AMD EPYC, Intel Xeon).", "HSE06 single point, 3 runs (171 atoms): 509 to 821 s each on 16 vCPUs (AMD EPYC, Intel Xeon)."]}